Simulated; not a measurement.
{"formula": "GdMn4Al8", "space_group": "I4/mmm", "property": "surface energy and work function", "of": {"face": "(1 1 0)", "termination": "half a plane of Mn, with 2 Al at 0.98 Å beneath it as cut"}, "method": {"name": "r²SCAN on a slab", "program": "dft", "known_error": "In our r²SCAN tests on four faces of Fe and Ni, work functions were 0.25 to 1.0 eV too low, and Fe's mean surface energy matched measurement; other magnets' are untested."}, "notes": ["The slab was started in the crystal's magnetic order, and no other was tried at the face.", "The surface stress is rough: in our test on one face of a metal, it went from 0.8 to 1.9 N/m with the mesh and the thickness.", "The moments are sizes, for each element's outermost atoms, however deep those lie. Each is within a sphere whose radius is about 0.4 of its atom's shortest bond, so a change in that bond at the face changes the value by that alone.", "The cut leaves half of one plane on each side, and a face that ends in a whole plane can have very different values.", "The cut breaks 30.6 Al–Al (2.78 to 3.27 Å), 24.5 Mn–Al (2.58 to 2.70 Å) and 6.1 Gd–Mn (3.39 Å) bonds per nm², for the two new faces together.", "The slab is bare and stoichiometric. A learned potential (PET-OMat, with Tb for Gd) chose its cut and starting positions, from which r²SCAN relaxed it. A reconstruction may have been missed, and no other thickness was tried.", "The remaining notes are on the crystal's structure and ground state.", "r²SCAN can give a metal moments that are too large, or that the real one lacks, and can choose the wrong order."], "caution": "The crystal's structure or ground state is in some doubt; see the notes after the results.", "structure": {"cell": {"a": 8.843, "c": 5.224}, "sites": [["Gd", "2a", 0, 0, 0], ["Mn", "8f", 0.25, 0.25, 0.25], ["Al", "8i", 0.3428, 0, 0], ["Al", "8j", 0.2745, 0.5, 0]], "relaxed_in": "r²SCAN", "starting_structure": "a calculated one from the Open Quantum Materials Database", "slab": {"atoms": 52, "thickness_A": 12.5, "surface_cell": {"a": 5.22, "b": 12.51, "gamma": 90.0}}}, "values": {"surface_energy_J_per_m2": 1.76, "work_function_eV": 4.1, "tensile_surface_stress_averaged_over_directions_N_per_m": 0.9, "outer_atoms_move_out_from_slab_middle_A": {"Mn": -0.04}, "moment_within_spheres_of_topmost_atoms_μB": {"Mn": 3.8, "Gd": 7.25}, "their_moment_within_spheres_in_the_crystal_μB": {"Mn": 2.92, "Gd": 7.23}}, "ground_state": {"method": "r²SCAN", "program": "dft", "energy_above_hull_meV_per_atom": 0, "magnetic_order": "ferrimagnetic", "kind_of_order_is_decided_in_this_method": false}, "notes_on_the_results": {"notes": ["Another cut of this face gives 1.76 J/m², as the mean of its two sides.", "Another cut of this face gives 1.71 J/m², as the mean of its two sides.", "The remaining notes are on the crystal's structure and ground state.", "The magnetic order is undecided, since the lowest states are too close to rank with confidence."]}, "run_times": {"this_property": ["The learned potential PET-OMat, first guess at the structure, which DFT may not use (13 atoms): 10 s on 4 vCPUs (AMD EPYC).", "The learned potential PET-OMat, screening and relaxations of candidate slabs, 3 runs (at most 96 atoms): from 53 s (1 face) to 3.8 min (12 faces) on 16 vCPUs (AMD EPYC), summing to 5.8 min.", "r²SCAN relaxation in a fixed cell, 6 runs (spin-polarised, cell with vacuum): from 57 s (26 atoms, 49 k-points, 4 steps) to 6.6 min (78 atoms, 18 k-points, 5 steps) on 16 vCPUs, summing to 14 min.", "r²SCAN single point, 11 runs (spin-polarised): from 35 s (13 atoms, 11×11×11 k-mesh) to 6.4 min (78 atoms, 32 k-points, cell with vacuum) on 16 vCPUs, summing to 22 min.", "Together these used 11 vCPU-hours.", "These runs were for 6 cuts of its faces together."]}}